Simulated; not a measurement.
{"film": "amorphous MgSiO₃", "guest": "Zr", "method": "Plane-wave PAW DFT in our DFT code, at Γ, in fixed periodic cells with one added atom of the guest. Many starts were proposed by a learned potential, and r²SCAN found every structure here, with a cutoff of 330 eV, coarse grids and a held total spin. Energies are single points at those structures, with a free spin and the program's search for lower electronic states, in r²SCAN, r²SCAN+rVV10 and PBEsol at 570 eV, and in HSE06 and DD-PBE0 at 510 eV. (The cutoffs are smooth, and the program's warnings quote their upper ends, 10% higher.) Another method may prefer another site, spin or path than r²SCAN's. DD-PBE0 is PBE0 with 1/ε∞ of exact exchange, here 0.4. A full shell with a wide gap was tested for a magnetic state only in r²SCAN. There is no spin–orbit coupling, and no thermal or zero-point term. A cell's highest filled and lowest empty Kohn–Sham levels are given where they lie at the guest, shifted for its images, which can put them outside the gap.", "cells": "The film is modelled by 5 periodic cells, with no surface, which were chosen from 8 for a low energy and a wide gap. They were quenched from the melt, with springs to keep hot anions from pairing: 5 by the learned potential NEP89, under 1 GPa, at a median of about 9 K/ps. The learned potential PET-MAD-S 1.6 then annealed each briefly and kept whichever of 210 or more local disturbances lowered it, and r²SCAN+rVV10 relaxed it to zero stress. This record uses 2 of them.", "check_against_measurements": "We found no measured energy of solution or charge level to check these against. Ten ions' bonds in silica, two silicate glasses and As₂Se₃ were a mean of 3.7% from those in X-ray absorption, and mostly too long, which missed our mark of 3%. The measured ions have compensating charges nearby, which these lack, and six are in a glass of another composition.", "known_errors": "Cells scatter by a median 0.14 eV, and in 10 trials another seed's first search moved the stablest energy by a mean of 0.15 eV (each about 6% of a typical one), and at worst by 0.65 eV. In cells four times as large, 9 energies at charge +1 moved by a mean of 0.02 eV (about 1%), 16 at +2 by 0.10 eV (2%), and 10 at higher charges by 0.25 eV (5%), and at worst by 0.53 eV. About a tenth of charged sites have a potential that is centred away from the guest, and can be further off. VASP's r²SCAN, at the same structures, differed from 21 energies of solution by a mean of 0.04 eV (1.5%). A search twice as hard found a site over 0.1 eV lower for 16 of 81 charges, and ended that much higher for 3. Real films have rarer and deeper sites, and other defects, than a few small cells do, and their density may differ.", "film_alone": {"atoms_in_a_cell": {"Mg": 22, "O": 66, "Si": 22}, "density_g_per_cm3": 2.81, "r²SCAN_permittivity_at_Γ_as_a_median_of_three_cells": {"static": 7.14, "optical": 2.53}, "gap_at_Γ_eV": {"r²SCAN": 4.49, "r²SCAN+rVV10": 4.39, "PBEsol": 3.8, "HSE06": 5.57, "DD-PBE0": 7.84}}, "definitions": "An energy of solution is that of moving one atom from its own crystal (hcp Zr, relaxed in each semilocal method on a dense mesh), or from the vacuum, to the lowest site found in a cell. Any electrons go to or from the middle of that method's gap. A real contact sets another Fermi level, and each eV higher adds the charge × 1 eV, so a negative energy needn't mean that the metal dissolves. A charge is the whole cell's, and needn't be the guest's oxidation state. Its images are corrected by Kumagai and Oba's scheme. Charges from 0 to +4 were tried. A learned potential relaxed over 100 starts in a cell, in its voids and its bonds, and at each charge r²SCAN relaxed the lowest few and some others. In cell 1 r²SCAN also started from low sites found there for Au, Mn and Cu. In cell 2 r²SCAN also started from low sites found there for Zn, Ru and Ir. The guest replaces no atom, so a slow reaction with the film could end lower. A charge has values only if r²SCAN leaves no loose electron, hole or spin in the film in at least half of the cells, though the film's own bonds may take up or give a pair of electrons. A level under 0 or over the gap lies in a band. Two of the film's atoms count as bonded up to 0.33 Å over their covalent radii's sum, unless both are Si, Ge, B or P and they share two or more N, O or C neighbours. A bond is listed as broken or made only if their distance also changes by over 0.5 Å, and a metal's contacts with metals, Si or Ge aren't listed.", "stablest_charge_at_mid-gap": {"r²SCAN": "+3", "r²SCAN+rVV10": "+4", "PBEsol": "+4", "HSE06": "+4", "DD-PBE0": "+4"}, "its_mean_energy_of_solution_eV": {"from_its_crystal": {"r²SCAN": -1.73}, "from_the_free_atom": {"r²SCAN": -7.4, "r²SCAN+rVV10": -7.97, "PBEsol": -8.58, "HSE06": -8.52, "DD-PBE0": -9.52}}, "references'_moments_μB": {"the_free_atom": 4.0}, "mean_charge_levels_over_the_valence_edge_eV": {"r²SCAN": {"+4/+3": 2.21, "+3/+2": 2.85, "+2/+1": 3.29, "+1/0": 3.51}, "r²SCAN+rVV10": {"+4/+3": 2.2, "+3/+2": 2.83, "+2/+1": 3.25, "+1/0": 3.5}, "PBEsol": {"+4/+3": 2.08, "+3/+2": 2.27, "+2/0": 3.03}, "HSE06": {"+4/+3": 3.08, "+3/+2": 3.7, "+2/+1": 4.26, "+1/0": 4.3}, "DD-PBE0": {"+4/+3": 4.41, "+3/+2": 5.24, "+2/+1": 5.65, "+1/0": 5.78}}, "methods_agree_on": {"the_stablest_charge": false, "the_sign_from_its_crystal": true, "the_sign_from_the_free_atom": true}, "by_charge": {"0": {"mean_from_its_crystal_eV": {"r²SCAN": 1.19, "r²SCAN+rVV10": 0.99, "PBEsol": 1.03}, "mean_from_the_free_atom_eV": {"r²SCAN": -4.48, "r²SCAN+rVV10": -4.97, "PBEsol": -5.76, "HSE06": -4.33, "DD-PBE0": -4.11}, "r²SCAN_lowest_sites": {"cell 1": {"from_its_crystal_eV": 1.48, "film's_bonds_changed": {"broken": {"Mg–O": 4, "Si–O": 4}, "made": {"Mg–O": 4, "Si–O": 1, "Si–Si": 1}}, "neighbours_Å": "O 1.96, O 2.02, O 2.06, O 2.12, O 2.24, O 2.26", "guest's_Bader_charge_e": 2.62, "cell's_moment_μB": 0}, "cell 2": {"from_its_crystal_eV": 0.9, "film's_bonds_changed": {"broken": {"Mg–O": 8, "Si–O": 2}, "made": {"Mg–O": 5}}, "neighbours_Å": "O 2.00, O 2.06, O 2.14, O 2.16, Mg 3.32", "guest's_Bader_charge_e": 1.58, "cell's_moment_μB": 0, "highest_filled_level": {"over_the_film's_valence_edge_eV": 3.06, "share_on_the_guest": 0.45}, "atoms_within_3.6_Å_of_the_guest_xyz": "O -0.28 -0.87 1.78; O 0.02 -1.62 -1.27; O -0.36 1.54 -1.45; O 1.10 1.53 1.06; Mg -1.11 0.88 2.67; O -1.26 2.46 1.29; Mg 0.39 3.06 -0.36; Mg -2.20 -1.47 1.64; O -2.39 0.11 -2.14; Mg -3.30 0.25 -0.29; Si 2.58 1.35 1.70; Si 1.14 -2.76 -1.57; Mg -1.27 -1.39 -2.80; Si -1.73 1.60 -2.42"}}}, "+1": {"mean_from_its_crystal_eV": {"r²SCAN": -0.07, "r²SCAN+rVV10": -0.32, "PBEsol": 0.04}, "mean_from_the_free_atom_eV": {"r²SCAN": -5.74, "r²SCAN+rVV10": -6.27, "PBEsol": -6.75, "HSE06": -5.84, "DD-PBE0": -5.97}, "r²SCAN_lowest_sites": {"cell 1": {"from_its_crystal_eV": 0.16, "charge_correction_in_that_eV": 0.28, "film's_bonds_changed": {"broken": {"Mg–O": 4, "Si–O": 1}, "made": {"Mg–O": 7}}, "neighbours_Å": "O 1.87, O 2.06, O 2.20, O 2.25", "guest's_Bader_charge_e": 2.09, "cell's_moment_μB": 1.0, "guest's_Hirshfeld_moment_μB": 0.62, "highest_filled_level": {"over_the_film's_valence_edge_eV": 2.98, "share_on_the_guest": 0.52}}, "cell 2": {"from_its_crystal_eV": -0.31, "charge_correction_in_that_eV": 0.32, "film's_bonds_changed": {"broken": {"Mg–O": 8, "Si–O": 2}, "made": {"Mg–O": 5}}, "neighbours_Å": "O 1.99, O 2.06, O 2.11, O 2.12, O 2.84, O 2.92", "guest's_Bader_charge_e": 2.15, "cell's_moment_μB": 1.0, "guest's_Hirshfeld_moment_μB": 0.69, "highest_filled_level": {"over_the_film's_valence_edge_eV": 2.0, "share_on_the_guest": 0.61}, "atoms_within_3.6_Å_of_the_guest_xyz": "O -0.43 -0.92 1.72; O 0.09 -1.67 -1.21; O 1.11 1.44 1.07; O -0.28 1.51 -1.47; O -1.27 2.22 1.23; O -2.25 -0.02 -1.86; Mg -1.14 0.77 2.72; Mg 0.40 3.02 -0.34; Si -1.69 1.48 -2.36; Mg -2.29 -1.61 1.75; Si 2.58 1.26 1.74; Mg -1.21 -1.51 -2.74; Si 1.17 -2.84 -1.51; O 3.47 0.66 0.52"}}}, "+2": {"mean_from_its_crystal_eV": {"r²SCAN": -1.12, "r²SCAN+rVV10": -1.37, "PBEsol": -1.23}, "mean_from_the_free_atom_eV": {"r²SCAN": -6.79, "r²SCAN+rVV10": -7.33, "PBEsol": -8.02, "HSE06": -7.32, "DD-PBE0": -7.7}, "r²SCAN_lowest_sites": {"cell 1": {"charge_correction_in_that_eV": 1.16, "film's_bonds_changed": {"broken": {"Mg–O": 3, "Si–O": 1}, "made": {"Mg–O": 4}}, "neighbours_Å": "O 1.86, O 2.12, O 2.13, O 2.13, O 2.22, O 2.87", "guest's_Bader_charge_e": 2.62, "cell's_moment_μB": 0, "highest_filled_level": {"over_the_film's_valence_edge_eV": 0.99, "share_on_the_guest": 0.01}, "lowest_empty_level": {"over_the_film's_valence_edge_eV": 3.4, "share_on_the_guest": 0.59}, "atoms_within_3.6_Å_of_the_guest_xyz": "O -1.53 0.65 0.83; O 1.85 0.98 -0.30; O -0.87 0.07 -1.94; O 0.82 -1.94 0.31; O 0.87 0.01 2.04; O 0.24 2.81 0.53; Mg 0.26 -1.90 2.35; Si 1.83 2.46 0.48; O -1.71 -2.03 1.76; Mg -2.96 -0.53 1.54; Mg -1.17 2.50 2.11; Si 1.86 -2.96 -0.44; Mg 3.26 0.01 -1.35; Mg 2.99 0.32 1.89; Si -2.18 0.89 -2.66"}, "cell 2": {"from_its_crystal_eV": -1.62, "charge_correction_in_that_eV": 0.89, "film's_bonds_changed": {"broken": {"Mg–O": 20}, "made": {"Mg–O": 18}}, "guest's_Bader_charge_e": 1.71, "cell's_moment_μB": 0.0, "guest's_Hirshfeld_moment_μB": 0.06, "highest_filled_level": {"over_the_film's_valence_edge_eV": 2.37, "share_on_the_guest": 0.34}, "atoms_within_3.6_Å_of_the_guest_xyz": "O -0.02 1.55 -1.27; O 1.51 -1.16 -0.87; O 0.45 -1.68 1.36; O -2.08 -0.48 0.63; O -0.56 1.40 1.73; Mg 0.33 -3.02 -0.44; Si -1.41 2.32 -1.58; O 2.60 1.54 0.89; Mg -1.52 -0.59 -2.76; O -2.10 2.58 -0.11; Si -0.45 -1.95 2.69; Si -1.81 2.43 1.49; Si 2.32 -1.10 -2.27; Si -2.77 -1.90 1.06; O -2.53 1.26 -2.16"}}}, "+3": {"mean_from_its_crystal_eV": {"r²SCAN": -1.73, "PBEsol": -1.61}, "mean_from_the_free_atom_eV": {"r²SCAN": -7.4, "r²SCAN+rVV10": -7.96, "PBEsol": -8.4, "HSE06": -8.23, "DD-PBE0": -9.02}, "r²SCAN_lowest_sites": {"cell 1": {"from_its_crystal_eV": -1.19, "charge_correction_in_that_eV": 2.08, "film's_bonds_changed": {"broken": {"Mg–O": 4}, "made": {"Mg–O": 5}}, "neighbours_Å": "O 2.03, O 2.15, O 2.20, O 2.26, O 2.50, O 2.60", "guest's_Bader_charge_e": 2.21, "cell's_moment_μB": 1.0, "guest's_Hirshfeld_moment_μB": 0.7, "highest_filled_level": {"over_the_film's_valence_edge_eV": 2.06, "share_on_the_guest": 0.62}, "atoms_within_3.6_Å_of_the_guest_xyz": "O 0.88 -1.80 -0.33; O -1.37 -0.32 -1.62; O 2.08 0.67 -0.22; O -1.03 0.40 1.97; O 1.29 -0.49 2.08; O 0.46 2.51 0.51; O -1.45 -2.25 1.40; Si 2.06 2.17 0.47; Mg 0.74 -2.46 1.68; Si 0.22 0.19 3.10; Mg -0.92 3.23 -0.78; Mg -2.76 -0.89 1.90; Si -2.14 0.75 -2.65; Mg -0.98 2.51 2.24"}, "cell 2": {"from_its_crystal_eV": -2.26, "charge_correction_in_that_eV": 2.02, "film's_bonds_changed": {"broken": {"Mg–O": 20}, "made": {"Mg–O": 15}}, "guest's_Bader_charge_e": 2.22, "cell's_moment_μB": 1.0, "guest's_Hirshfeld_moment_μB": 0.59, "highest_filled_level": {"over_the_film's_valence_edge_eV": 1.56, "share_on_the_guest": 0.5}, "atoms_within_3.6_Å_of_the_guest_xyz": "O -0.05 1.50 -1.33; O 1.22 -1.32 -1.10; O -2.02 -0.66 0.40; O -0.56 1.32 1.65; O 0.45 -1.82 1.26; O 2.51 1.39 0.81; Si -1.45 2.25 -1.64; Mg 0.42 -3.16 -0.42; O -2.16 2.46 -0.17; Si -1.85 2.32 1.43; Si -0.45 -2.06 2.60; Mg -1.63 -0.53 -3.01; Si 2.23 -1.22 -2.37; Si -2.77 -2.00 0.95; Mg 0.47 0.75 3.43; O -1.03 -0.73 3.35"}}}, "+4": {"mean_from_the_free_atom_eV": {"r²SCAN": -7.37, "r²SCAN+rVV10": -7.97, "PBEsol": -8.58, "HSE06": -8.52, "DD-PBE0": -9.52}, "r²SCAN_lowest_sites": {"cell 1": {"charge_correction_in_that_eV": 3.65, "film's_bonds_changed": {"broken": {"Mg–O": 5}, "made": {"Mg–O": 7}}, "neighbours_Å": "O 1.99, O 1.99, O 2.13, O 2.17, O 2.36, O 2.41, O 2.96", "guest's_Bader_charge_e": 2.7, "cell's_moment_μB": 0, "lowest_empty_level": {"over_the_film's_valence_edge_eV": 2.41, "share_on_the_guest": 0.59}, "atoms_within_3.6_Å_of_the_guest_xyz": "O 0.81 -1.78 -0.36; O -1.17 0.02 -1.62; O 2.00 0.63 -0.37; O -1.07 0.39 1.85; O 1.21 -0.50 1.97; O 0.37 2.37 0.22; Si 1.99 2.14 0.30; O -1.47 -2.21 1.32; Si 0.15 0.20 3.02; Mg 0.69 -2.52 1.62; Mg -2.86 -0.92 1.78; Mg -1.15 2.50 2.24; Si -2.17 0.80 -2.71; Mg -1.07 3.29 -0.88; Si 1.84 -2.99 -0.77"}, "cell 2": {"from_its_crystal_eV": -2.27, "charge_correction_in_that_eV": 3.58, "film's_bonds_changed": {"broken": {"Mg–O": 21}, "made": {"Mg–O": 16}}, "neighbours_Å": "O 1.97, O 2.07, O 2.09, O 2.10, O 2.22, O 2.57", "guest's_Bader_charge_e": 2.74, "cell's_moment_μB": 0, "lowest_empty_level": {"over_the_film's_valence_edge_eV": 2.2, "share_on_the_guest": 0.63}, "atoms_within_3.6_Å_of_the_guest_xyz": "O -0.40 1.14 -1.55; O -0.69 1.29 1.46; O -1.92 -0.84 -0.01; O 0.94 -1.36 -1.30; O 0.33 -1.89 1.12; O 2.15 1.26 0.62; Si -1.71 2.09 -1.83; Si -2.03 2.25 1.25; Mg 0.21 -3.22 -0.58; Si -0.62 -2.12 2.43; O -2.35 2.36 -0.34; O 2.20 -0.67 2.44; Mg 0.32 0.69 3.35; O -1.20 -0.77 3.13; Si 1.98 -1.29 -2.55; Si -2.83 -2.03 0.66"}}}}, "doubts": ["Some of these results are doubtful; see the notes after them."], "notes_on_the_results": {"doubts": ["At charge 0 in cell 1, in r²SCAN, r²SCAN+rVV10, PBEsol and HSE06, an electron lies in the film, away from the guest."]}, "run_times": ["the guest's starting places, by geometry alone, 2 runs: 11 to 20 s each on 4 vCPUs (AMD EPYC 9755).", "relaxations with a learned potential, and not DFT, 20 runs (111 atoms): 5 to 38 s each on one shared H100.", "relaxations at each charge, in r²SCAN at the searches' cutoff, in our DFT code, 2 runs (111 atoms): 133 to 164 s each on one H100.", "relaxations at each charge, in r²SCAN at the searches' cutoff, in our DFT code, 12 runs (111 atoms): 130 to 906 s each on 4 vCPUs (AMD EPYC 9755).", "single points in r²SCAN, then r²SCAN+rVV10, then PBEsol, with the search for lower states, in our DFT code, 12 runs (110 to 111 atoms): 44 to 794 s each on 8 vCPUs (AMD EPYC, AMD EPYC 9755).", "single points in HSE06, then DD-PBE0, with the search for lower states, in our DFT code, 2 runs (110 atoms): 12 s each on one H200.", "relaxations of the film with the guest taken out, in r²SCAN at the searches' cutoff, in our DFT code, 2 runs (110 atoms): 650 to 661 s each on 4 vCPUs (AMD EPYC 9755).", "single points in r²SCAN, with the search for lower states, in our DFT code, 2 runs (110 atoms): 176 to 204 s each on 8 vCPUs (AMD EPYC 9755).", "single points in HSE06, then DD-PBE0, with the search for lower states, in our DFT code, 10 runs (111 atoms): 17 to 40 s each on one H100.", "the free atom in r²SCAN, in our DFT code (1 atoms): 1,480 s on 8 vCPUs (AMD EPYC 9755).", "the free atom in r²SCAN+rVV10, in our DFT code (1 atoms): 1,393 s on 8 vCPUs (AMD EPYC 9755).", "the free atom in PBEsol, in our DFT code (1 atoms): 1,204 s on 8 vCPUs (AMD EPYC 9755).", "the free atom in HSE06, in our DFT code (1 atoms): 2,988 s on 8 vCPUs (AMD EPYC 9755).", "the free atom in DD-PBE0, in our DFT code (1 atoms): 2,329 s on 8 vCPUs (AMD EPYC 9755).", "the guest's own crystal, relaxed in r²SCAN, in our DFT code (2 atoms): 22 s on 8 vCPUs (AMD EPYC 9755).", "the guest's own crystal, relaxed in r²SCAN+rVV10, in our DFT code (2 atoms): 23 s on 8 vCPUs (AMD EPYC 9755).", "the guest's own crystal, relaxed in PBEsol, in our DFT code (2 atoms): 19 s on 8 vCPUs (AMD EPYC 9755)."]}